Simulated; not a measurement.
{"formula": "Sr2Ag7", "space_group": "Cmcm", "property": "relaxed structure and formation energy", "method": {"name": "r²SCAN", "program": "dft", "known_error": "On alloys and other crystals with few anions or none in our tests, it missed measured formation enthalpies by 0.05 eV per atom and volumes by 1.5% on average. Its competing phases and elements may have used any of our builds. Put on one zero, their energies agreed within 0.13 meV per atom in nine of ten, but about one magnetic run in fifty ended in another state."}, "notes": ["A learned potential took the relaxation's first steps, and DFT finished it. No distortion of lower symmetry was looked for, except any that an order of spins or orbitals brings, so the crystal may be unstable against one.", "The hull is built from a list of measured and predicted phases of these elements, in the same method. Most of those were relaxed by a learned potential and then loosely by DFT, which in a few left the potential's cell as it was.", "In our tests the cohesive energies of 22 transition metals missed by 0.4 eV per atom on average, and a compound carries its elements' errors in proportion.", "The states at the Fermi level are averaged over about 0.1 eV.", "A label such as Ag1 counts that element's sites, in the structure's order.", "The formation energy is relative to fcc Sr (ferromagnetic in r²SCAN, unlike the real metal; the moments lower that metal by about 8 meV per Sr atom) and fcc Ag.", "Our list of phases has no other structure of this formula, so none was compared."], "values": {"formation_energy_eV_per_atom": -0.196, "energy_above_hull_meV_per_atom": 20, "cohesive_energy_eV_per_atom": 2.83, "band_gap_eV": 0.0, "states_at_fermi_level_per_eV_per_atom": 0.35, "unenhanced_sommerfeld_coefficient_mJ_per_K2_per_mol_of_atoms": 0.83, "density_g_per_cm3": 7.85, "volume_Å3_per_atom": 21.87, "magnetic_order": "none", "dimensions_of_bonding": 3, "is_polar": false, "nearest_neighbours_Å": {"Ag–Ag": 2.8, "Sr–Ag": 3.24}, "neighbours": {"Sr": "14 Ag at 3.24 to 3.49 Å and 2 Sr at 3.78 and 3.92 Å", "Ag1": "8 Ag (2 at 2.80, 2 at 2.83 and 4 at 2.97 Å) and 4 Sr (2 at 3.40 and 2 at 3.49 Å) [icosahedron]", "Ag2": "8 Ag (1 at 2.80, 3 at 2.83 and 4 at 2.94 Å) and 4 Sr (2 at 3.41 and 2 at 3.45 Å) [icosahedron]", "Ag3": "8 Ag at 2.89 to 3.32 Å and 4 Sr at 3.24 to 3.38 Å"}, "lowest_mixture_of_other_formulas": [{"formula": "SrAg5", "space_group": "P6/mmm", "share_of_atoms": 0.667, "formation_energy_eV_per_atom": -0.181, "structure_is_from": "the Materials Project"}, {"formula": "SrAg2", "space_group": "Imma", "share_of_atoms": 0.333, "formation_energy_eV_per_atom": -0.287, "structure_is_from": "the Materials Project"}], "energy_above_that_mixture_meV_per_atom": 20}, "structure": {"cell": {"a": 9.719, "b": 5.663, "c": 14.304}, "sites": [["Sr", "8f", 0, 0.1734, 0.1129], ["Ag", "4c", 0, 0.6639, 0.25], ["Ag", "8g", 0.2489, 0.9125, 0.25], ["Ag", "16h", 0.1708, 0.3388, 0.5781]], "relaxed_in": "r²SCAN", "before_relaxation": {"source": "a guess, made by putting other elements into another crystal's structure, and relaxing or resizing it with learned potentials", "space_group": "Cmcm", "cell": {"a": 9.707, "b": 5.66, "c": 14.324}, "sites": [["Sr", "8f", 0, 0.1748, 0.1135], ["Ag", "4c", 0, 0.6661, 0.25], ["Ag", "8g", 0.2483, 0.9146, 0.25], ["Ag", "16h", 0.1705, 0.3381, 0.5778]]}}, "notes_on_the_results": {"notes": ["The relaxed crystal is itself among the listed phases, one built by analogy with a form of Ca₂Ag₇.", "No lower state came from starting with parallel spins."]}, "run_times": {"relaxation_and_ground_state": ["The learned potential PET-MAD, first guess at the structure, which DFT may not use (18 atoms): 15 s on 4 vCPUs (AMD EPYC).", "r²SCAN single point, 2 runs (18 atoms): 34 s (96 k-points, light settings) and 40 s (24 k-points, spin-polarised) on 4 vCPUs (Intel Xeon).", "r²SCAN single point, 3 runs (18 atoms): from 20 s (96 k-points, spin-polarised, light settings) to 40 s (252 k-points) on 16 vCPUs (Intel Xeon), summing to 96 s.", "r²SCAN relaxation (18 atoms, 96 k-points, 4 steps): 24 s on 16 vCPUs (Intel Xeon).", "r²SCAN single point with band energies (18 atoms, 147 k-points, bands at 111 k-points): 37 s on 16 vCPUs (Intel Xeon).", "Together these used 48 vCPU-minutes."]}}